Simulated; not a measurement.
{"formula": "Ag6SiO4(SeO4)", "space_group": "I4_1/amd", "property": "point defect", "of": {"defect": "Pr on Ag's site", "site": ["Ag", "8e", 0, 0.25, 0.111]}, "method": {"name": "HSE06 supercell at one k-point, with the atoms held where r²SCAN left them after a search in PBEsol, and corrected for its size, with the 4f electrons of Pr held in the core, as many as Pr³⁺ has", "program": "VASP 6.6.1, with our DFT code for the band gap and the permittivities, and pydefect 0.10.1 for the correction", "known_error": "This sort of defect wasn't checked systematically, but donors' levels deeper than 0.1 eV were 0.3 eV from measured ones on average, and anion vacancies' 0.5 eV; any level at which the 4f shell of Pr gains or loses an electron is missing, and so is any charge that needs one; those tests had no host whose gap r²SCAN closes."}, "notes": ["Charges from +2 to 0 were calculated, in a supercell of 64 atoms whose images lie 9.9 Å apart. There, at one mean-value k-point, away from Γ, VASP relaxed eleven defect structures with PBEsol, and then, with r²SCAN, the best at each charge that the defect held. A relaxation stops, often at its first step in the second functional, once it is predicted to gain under 4 meV more in the first or 8 meV in the second, and that gain is counted. One that runs out of steps may have up to 50 meV left. The size correction (after Kumagai and Oba) uses a static permittivity of 8.2 to 9.0 by axis, from our DFT code's perturbation theory with r²SCAN. That functional gives this crystal next to no gap, so the permittivity is a rough one, from a coarse k-mesh that avoids the points of high symmetry. Of two sites it is on the one that is lowest at a charge of +2, by 0.34 eV in PBEsol. Its other charges were started only there, and on another site its levels may differ.", "The 4f electrons of Pr are held in the core, so any band edge, level or trapping that they would bring is left out.", "The remaining notes are on the crystal's structure and ground state.", "r²SCAN puts Cu's and Ag's filled d levels too high, so such a compound's gap is typically 0.8 to 1.5 eV too narrow, and can close."], "caution": "Some of these results are doubtful; see the notes after them.", "values": {"host_band_gap_eV": 0.81, "stable_charges": null, "transition_levels": [{"charges": "+2/+1", "above_valence_band_eV": null, "below_conduction_band_eV": null}, {"charges": "+1/0", "above_valence_band_eV": null, "below_conduction_band_eV": null}]}, "structure": {"origin_choice": 2, "cell": {"a": 7.024, "c": 18.122}, "sites": [["Ag", "8e", 0, 0.25, 0.111], ["Ag", "16f", 0.2022, 0, 0], ["Si", "4a", 0, 0.75, 0.125], ["Se", "4b", 0, 0.25, 0.375], ["O", "16h", 0, 0.057, 0.4268], ["O", "16h", 0, 0.0577, 0.8231]], "relaxed_in": "r²SCAN", "starting_structure": "a guess, made by putting other elements into another crystal's structure, and relaxing or resizing it with learned potentials"}, "ground_state": {"method": "r²SCAN", "program": "our DFT code", "energy_above_hull_meV_per_atom": 0, "magnetic_order": "none"}, "notes_on_the_results": {"notes": ["VASP then ran HSE06 on two of the defect's structures and on the perfect cell, with the atoms held. Those are the states that were stable in r²SCAN or might become so, and the hybrid hasn't tested any other charge. The valence-band top is the perfect cell's highest level, moved by r²SCAN's step from its k-point to the true top, and the gap of 0.8 eV is HSE06's by our DFT code.", "As the Fermi level rises through the gap, the defect's charge seems to go from +2 to +1, then 0. (+2/+1) isn't settled: at a charge of +1, no state was found that holds its electron, but with a calculated band mass of 0.88 free-electron masses that would be bound too tightly for a hydrogen-like model. (+1/0) isn't settled: at a charge of +1, no state was found that holds its electron, but with a calculated band mass of 0.88 free-electron masses that would be bound too tightly for a hydrogen-like model. It isn't known whether the defect can turn negative.", "Counting from the valence-band top, the study from r²SCAN's energies, in the same gap, has (+2/+1) not settled; (+1/0) not settled. Not all of that study's levels are settled.", "At a charge of +2, it has 4 O at 2.35 to 2.39 Å, where Ag had 4 O at 2.47 Å.", "In HSE06 some of the charge is in a band at a charge of +1, so that state is left out.", "At a charge of +2, HSE06 leaves a force of 0.7 eV/Å, net of any in the perfect cell, on an atom, so that state might gain up to some tenths of an eV by relaxing.", "These further numbers aren't settled. A state at a charge of +1 isn't counted, since some of the charge is in a band. If it is counted, then by HSE06's own states, at +2 and +1, (+2/+1) lies 0.12 eV below the conduction-band bottom. The energy of so spread an electron depends on the cell. At its one k-point, the perfect crystal's lowest empty level lies 0.51 eV above the conduction-band bottom, and the electron gains up to 0.15 eV by exchange with itself.", "With so narrow a gap in r²SCAN the bands are far from parabolic, so the band mass is rough, and so is a shallow level's depth. Only the nearest neighbours are listed, so longer bonds may be left out.", "In r²SCAN the crystal's bands meet or nearly do, so its step to the valence-band top is rough."]}, "run_times": {"this_property": ["Our DFT code, r²SCAN single point (32 atoms, 32 k-points): 19 s on 4 vCPUs (AMD EPYC).", "Our DFT code, HSE06 single point, 2 runs (32 atoms, 32 k-points): 2.8 to 3.0 min each on 16 vCPUs (AMD EPYC).", "Our DFT code, HSE06 single point with band energies (32 atoms, 32 k-points, bands at 3 k-points): 2.7 min on 32 vCPUs (AMD EPYC).", "Our DFT code, r²SCAN single point with band energies (32 atoms, 75 k-points, bands at 4 k-points): 11 s on 16 vCPUs (AMD EPYC).", "Our DFT code, r²SCAN DFPT permittivity and Born charges with their ground state (32 atoms, 3×3×3 k-mesh): 12 min on 16 vCPUs (AMD EPYC).", "Our DFT code, r²SCAN DFPT Γ-point phonons with their ground state (32 atoms, 3×3×3 k-mesh): 43 min on 16 vCPUs (AMD EPYC).", "pydefect, finite-size charge corrections, 9 runs: 2 to 3 s each on 4 vCPUs (AMD EPYC), summing to 23 s.", "Its runs, timed or not, include those on the perfect crystal, and the semilocal search for the defect's structures."]}}